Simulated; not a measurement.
{"formula": "Ag2PSe3", "space_group": "P2_12_12_1", "property": "point defect", "of": {"defect": "O on Se's site", "site": ["Se", "4a", 0.2364, 0.1962, 0.7867]}, "method": {"name": "HSE06 supercell at one k-point, with the atoms held where r²SCAN left them after a search in PBEsol, and corrected for its size", "program": "VASP 6.6.1, with our DFT code for the band gap and the permittivities, and pydefect 0.10.1 for the correction", "known_error": "This sort of defect wasn't checked systematically, but donors' levels deeper than 0.1 eV were 0.3 eV from measured ones on average, and anion vacancies' 0.5 eV."}, "notes": ["Charges from +2 to −2 were calculated, in a supercell of 96 atoms whose images lie 13.2 Å apart. There, at one mean-value k-point, away from Γ, VASP relaxed 18 defect structures with PBEsol, and then, with r²SCAN, the best at each charge that the defect held. A relaxation stops, often at its first step in the second functional, once it is predicted to gain under 4 meV more in the first or 8 meV in the second, and that gain is counted. One that runs out of steps may have up to 50 meV left. The size correction (after Kumagai and Oba) uses a static permittivity taken as 11.4 to 14.2 by axis. In our DFT code's perturbation theory with r²SCAN a polar vibration is too near zero in frequency to fix the permittivity, and that vibration is taken as real and very soft. Of three sites it is on the one that is lowest at a charge of 0, by 0.10 and 0.16 eV in PBEsol. Its other charges were started only there, and on another site its levels may differ. Of the six sites that Se has, only three were calculated.", "An electron that might trap itself beside it wasn't sought. Only the nearest neighbours are listed, so longer bonds may be left out.", "The remaining notes are on the crystal's structure and ground state.", "r²SCAN puts Cu's and Ag's filled d levels too high, so such a compound's gap is typically 0.6 to 1.1 eV too narrow, and can close."], "caution": "Some of these results are doubtful; see the notes after them.", "values": {"host_band_gap_eV": 1.87, "stable_charges": [0, -2], "transition_levels": [{"charges": "0/-2", "above_valence_band_eV": 1.49, "below_conduction_band_eV": 0.38}]}, "structure": {"cell": {"a": 6.583, "b": 11.653, "c": 14.475}, "sites": [["Ag", "4a", 0.0325, 0.1966, 0.1094], ["Ag", "4a", 0.081, 0.3834, 0.6256], ["Ag", "4a", 0.0884, 0.6391, 0.6122], ["Ag", "4a", 0.2279, 0.2883, 0.3715], ["P", "4a", 0.07, 0.0049, 0.4558], ["P", "4a", 0.1112, 0.9707, 0.2991], ["Se", "4a", 0.0831, 0.6753, 0.0367], ["Se", "4a", 0.1103, 0.363, 0.9859], ["Se", "4a", 0.1288, 0.9868, 0.0187], ["Se", "4a", 0.1937, 0.4725, 0.2616], ["Se", "4a", 0.2051, 0.8831, 0.745], ["Se", "4a", 0.2364, 0.1962, 0.7867]], "relaxed_in": "r²SCAN", "starting_structure": "a measured one from the Crystallography Open Database"}, "ground_state": {"method": "r²SCAN", "program": "our DFT code", "energy_above_hull_meV_per_atom": 0, "magnetic_order": "none"}, "notes_on_the_results": {"notes": ["VASP then ran HSE06 on three of the defect's structures and on the perfect cell, with the atoms held. Those are the states that were stable in r²SCAN or might become so, and the hybrid hasn't tested any other charge. The valence-band top is the perfect cell's highest level, moved by r²SCAN's step from its k-point to the true top, and the gap of 1.9 eV is HSE06's by our DFT code.", "As the Fermi level rises through the gap, the defect's charge goes from 0 to −2. (0/−2) lies 1.49 eV above the valence-band top and 0.38 eV below the conduction-band bottom. It takes more than one electron at once (negative U), and there the charge −1 lies 0.23 eV higher. No positive state was found to be stable in the gap.", "Counting from the valence-band top, the study from r²SCAN's energies, in the same gap, has (0/−2) at 1.40 eV.", "At a charge of 0, it has 1 P at 1.50 Å and 1 Ag at 2.57 Å, where Se had 1 P at 2.20 Å and 1 Ag at 2.68 Å, and lies 0.7 Å off the site. At a charge of −2, it has 1 P at 1.49 Å, where Se had 1 P at 2.20 Å and 1 Ag at 2.68 Å (of which 1 Ag is now 3.00 Å away), and lies 1.0 Å off the site, and one Se atom has moved 1.0 Å towards the defect's site.", "At a charge of −2 at least one starting structure didn't settle, or rearranged the whole cell, and is left out."]}, "run_times": {"this_property": ["Our DFT code, r²SCAN single point (48 atoms, 8 k-points): 75 s on 4 vCPUs (AMD EPYC).", "Our DFT code, HSE06 single point with band energies (48 atoms, 4 k-points, bands at 3 k-points): 8.9 min on 32 vCPUs (Intel Xeon).", "Our DFT code, r²SCAN single point with band energies (48 atoms, 30 k-points, bands at 4 k-points): 68 s on 16 vCPUs (AMD EPYC).", "Our DFT code, r²SCAN DFPT Γ-point phonons, permittivity and Born charges with their ground state (48 atoms, 24 k-points, further k-points of its own for the field's response): 25 min on 16 vCPUs (AMD EPYC).", "pydefect, finite-size charge corrections, 18 runs: 2 to 4 s each on 4 vCPUs, summing to 49 s.", "Its runs, timed or not, include those on the perfect crystal, and the semilocal search for the defect's structures."]}}